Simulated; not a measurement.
{"formula": "CuSCN", "space_group": "P6_3mc", "property": "point defect", "of": {"defect": "Mn on Cu's site"}, "method": {"name": "r²SCAN supercell at one k-point, searched from several starting structures in PBEsol, corrected for its size, and set against HSE06's band edges", "program": "VASP 6.6.1, with our DFT code for the band edges and the permittivity, and pydefect 0.10.1 for the correction", "known_error": "Twenty-nine levels of Ti to Cu, nearly all in tetrahedral semiconductors, were 0.2 eV from measured ones on average, but both in gaps of over 3.5 eV were 0.8 too high; formation energies were 0.5 eV off for Schottky and Frenkel pairs, nearly all in halides, and a like calculation of neutral oxygen vacancies was 0.8 eV off."}, "notes": ["Charges from +4 to −4 were calculated, in a supercell of 56 atoms whose images lie 10.0 Å apart. There, at one mean-value k-point, away from Γ, VASP relaxed 52 defect structures with PBEsol, and then, with r²SCAN, the best at each charge that the defect held. A relaxation stops, often at its first step in the second functional, once it is predicted to gain under 4 meV more in the first or 8 meV in the second, and that gain is counted. One that runs out of steps may have up to 50 meV left. The size correction (after Kumagai and Oba) uses a static permittivity of 4.8 to 6.4 by axis.", "Only the nearest neighbours are listed, so longer bonds may be left out.", "The remaining notes are on the crystal's structure and ground state.", "r²SCAN puts Cu's and Ag's filled d levels too high, so such a compound's gap is typically 0.6 to 1.1 eV too narrow, and can close."], "caution": "Some of these results are doubtful; see the notes after them.", "values": {"stable_charges": null, "transition_levels": null, "formation_energy_with_fermi_level_at_valence_band_top_eV": null, "formation_energy_with_fermi_level_in_mid_gap_eV": null}, "structure": {"cell": {"a": 3.789, "c": 10.915}, "sites": [["Cu", "2b", "1/3", "2/3", 0], ["C", "2b", "1/3", "2/3", 0.2793], ["N", "2b", "1/3", "2/3", 0.1726], ["S", "2b", "1/3", "2/3", 0.4315]], "relaxed_in": "r²SCAN", "starting_structure": "a calculated one from the Materials Project"}, "ground_state": {"method": "r²SCAN", "program": "our DFT code", "energy_above_hull_meV_per_atom": 286, "magnetic_order": "none"}, "notes_on_the_results": {"notes": ["The band edges are HSE06's, by our DFT code, 3.2 eV apart. Aligned by the mean electrostatic potential, HSE06's valence-band top lies 0.64 eV below r²SCAN's, and its conduction-band bottom 0.36 eV above r²SCAN's, whose gap is 2.20 eV with the supercell's settings. Unless it is said below, a deep level stays put while those edges move, so its depth changes by that edge's shift.", "The defect's levels aren't settled, since at a charge of −2, −3 and −4 the whole cell rearranged. Started from the same rearrangement, the perfect supercell gains nothing that matters in PBEsol, so the rearrangement is the defect's own, and reaches too far for this cell.", "The study goes on without counting those runs of the defect, so none of the numbers below is settled. That leaves no calculated state at a charge of −2 and −3, though one there may be stable. It may lie far lower, so any formation energy below may be far too high, and any charge beyond those that were calculated is a guess. As the Fermi level rises through the gap, the defect's charge goes from +1 to 0, then −1, then −4. (+1/0) lies 1.62 eV above the valence-band top and 1.58 eV below the conduction-band bottom. (0/−1) lies 2.85 eV above the valence-band top and 0.35 eV below the conduction-band bottom. (−1/−4) isn't settled: at a charge of −2, a state that holds its hole may be missing. The charge of −1 may not be stable at all, since the state at a charge of −3 may lie lower.", "At a charge of +1, with five unpaired electrons and 93% of the atoms' spin on one Mn, it has 1 N at 1.98 Å and 3 S at 2.43 Å, where Cu had 1 N at 1.88 Å and 3 S at 2.31 Å. At a charge of 0, with four unpaired electrons and 94% of the atoms' spin on one Mn, it has 1 N at 1.92 Å and 3 S at 2.33 to 2.43 Å, where Cu had 1 N at 1.88 Å and 3 S at 2.31 Å. At a charge of −1, with three unpaired electrons and 88% of the atoms' spin on one Mn, it has 1 N at 1.87 Å and 3 S at 2.30 to 2.37 Å, where Cu had 1 N at 1.88 Å and 3 S at 2.31 Å. At a charge of −4, with four unpaired electrons and 93% of the atoms' spin on one Mn, it has 1 N at 2.05 Å and 3 S at 2.21 to 2.26 Å, where Cu had 1 N at 1.88 Å and 3 S at 2.31 Å, and 2 C atoms have moved 1.4 Å away from the defect's site.", "Formation energy, not settled: 2.01 eV with the Fermi level in mid-gap (0.41 eV at the valence-band top and 1.28 eV at the conduction-band bottom), with chemical potentials, counted from the elements at 0 K, of −1.83 eV for Mn and −0.16 eV for Cu, in equilibrium with solid CuS from our own calculations, solid Cu₃S₂ (structure by analogy) and solid CuMn₂S₄ (structure by analogy). By these energies the crystal can't form from N₂ at 1000 K and 1 bar (−1.03 eV for N), so, of the growths that its competing phases allow, the one that needs the least of that gas is taken, whether or not it is the best. These energies put the crystal 282 meV per atom above its competing phases of other formulas, so it is taken as level with them, which narrows the chemical potentials' range or fixes them.", "At a charge of 0 the defect can capture a hole from the valence-band top, which frees 1.62 eV. Its luminescence isn't settled, since its levels aren't, so these numbers are only for information. The atoms then move, by 1.7 amu^½ Å in mass-weighted distance, and give 0.20 eV to phonons, so the emission peaks at 1.42 eV. Of that relaxation, 0.07 eV is the correction for the cell's size, mostly for the ions' polarisation beyond it. The motion and its forces are only those within the cell. By the forces that set off that motion, the phonons' mean energy is 61 meV, and so the Huang–Rhys factor is 3.2. That makes the band 0.26 eV wide at half its height in the cold, and 0.29 eV at 300 K. The two states' parabolas cross 2.6 eV up, which is the classical barrier to capture without light. Any error in HSE06's gap passes into these energies.", "At a charge of −4 at least one starting structure didn't settle, or rearranged the whole cell, and is left out. Where Mn has a partly filled d or f shell, its levels are less sure, since r²SCAN misplaces such a shell.", "These further numbers aren't settled. States at a charge of −2, −3 and −4 aren't counted, since the whole cell rearranged. If they are counted, then by r²SCAN's own states, at +2, +1, 0, −1, −2, −3 and −4, (0/−2) lies 1.06 eV below the conduction-band bottom, (−2/−3) lies 1.01 eV below the conduction-band bottom, (−3/−4) lies 1.78 eV inside the conduction band and the uncounted state at a charge of −4 misses being stable by 1.78 eV."]}, "run_times": {"this_property": ["Our DFT code, r²SCAN single point (8 atoms, 108 k-points): 6 s on 4 vCPUs (Intel Xeon 6975P-C).", "Our DFT code, HSE06 single point with band energies (8 atoms, 108 k-points, bands at 2 k-points): 28 s on 16 vCPUs (AMD EPYC).", "Our DFT code, r²SCAN single point with band energies (8 atoms, 192 k-points, bands at 4 k-points): 6 s on 4 vCPUs (Intel Xeon 6975P-C).", "Our DFT code, r²SCAN DFPT Γ-point phonons, permittivity and Born charges with their ground state (8 atoms, 147 k-points, further k-points of its own for the field's response): 1.9 min on 4 vCPUs (Intel Xeon Platinum 8259CL).", "pydefect, finite-size charge corrections, 57 runs: 2 to 3 s each on 4 vCPUs, summing to 2.0 min.", "Its runs, timed or not, include those on the perfect crystal, and any on an element, but not those behind its hull of competing phases."]}}